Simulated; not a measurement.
{"formula": "AlH2Cl3", "space_group": "Cmcm", "property": "electric field gradients and quadrupole couplings", "method": {"name": "r²SCAN+rVV10", "program": "dft", "known_error": "In our tests on 74 crystals, 83 quadrupole couplings of various elements lay typically 10% from the measured ones, and within 25% four times in five, though small ones can be far off."}, "notes": ["The gradients are for atoms at rest. Vzz is the tensor's principal value of largest size. A coupling is the size of eQVzz/h, for the isotope's tabulated quadrupole moment Q (Stone, IAEA, INDC(NDS)-0833, 2021). A site's number counts its element's sites in the structure's order.", "Our tests had no ²H.", "The remaining notes are on the crystal's structure and ground state.", "The gap of a halide in r²SCAN+rVV10 is typically 25 to 35% too narrow, by our tests."], "caution": "The crystal's structure or ground state is in some doubt; see the notes after the results.", "values": {"sites": {"Al": {"Vzz_1e21_V_per_m2": -1.13, "asymmetry": 0.19, "isotope": "27Al", "quadrupole_coupling_size_MHz": 4.01, "highest_NQR_line_MHz": 1.19}, "H": {"Vzz_1e21_V_per_m2": 3.17, "asymmetry": 0.03, "isotope": "2H", "quadrupole_coupling_size_MHz": 0.219, "highest_NQR_line_MHz": 0.166}, "Cl1": {"Vzz_1e21_V_per_m2": 13.5, "asymmetry": 0.13, "Vzz_axis": "along b (towards a neighbouring Al)", "isotope": "35Cl", "quadrupole_coupling_size_MHz": 26.6, "highest_NQR_line_MHz": 13.3}, "Cl2": {"Vzz_1e21_V_per_m2": -10.9, "asymmetry": 0.75, "Vzz_axis": "at 88° to its shortest bond (to Al)", "isotope": "35Cl", "quadrupole_coupling_size_MHz": 21.5, "highest_NQR_line_MHz": 11.7}}}, "structure": {"cell": {"a": 6.743, "b": 10.934, "c": 6.403}, "sites": [["Al", "4c", 0, 0.0555, 0.25], ["H", "8g", 0.0554, 0.7641, 0.25], ["Cl", "4c", 0, 0.2476, 0.25], ["Cl", "8e", 0.2285, 0, 0]], "relaxed_in": "r²SCAN+rVV10", "starting_structure": "a calculated one from the Alexandria database"}, "ground_state": {"method": "r²SCAN+rVV10", "program": "dft", "energy_above_hull_meV_per_atom": 54, "magnetic_order": "none"}, "notes_on_the_results": {"notes": ["By Löwdin's projections, Cl1's p orbital along the axis of Vzz holds 1.68 electrons, and the two across it 1.90 each on average; Cl2's p orbital along the axis of Vzz holds 1.91 electrons, and the two across it 1.73 each on average. These counts move charge from anions to cations, so they compare only between sites with like neighbours, and to about 0.03 electron. In our tests such counts followed large changes of a gradient, but not always those of about 10%.", "The remaining notes are on the crystal's structure and ground state.", "The crystal's relaxation moved far from the starting structure."]}, "run_times": {"this_property": ["r²SCAN+rVV10 single point with electric field gradients (12 atoms, 180 k-points): 15 s on 4 vCPUs (Intel Xeon).", "r²SCAN+rVV10 single point (12 atoms, 180 k-points): 10 s on 4 vCPUs (AMD EPYC).", "Together these used 1.7 vCPU-minutes."]}}